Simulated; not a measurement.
{"step": "CHNH2* → CNH2* + H*", "face": "Co(0001)", "about": "Part of a network of reactions for the thermal atomic layer deposition of Co on itself. The slab was cut from the crystal at rev-vdW-DF2's lattice (a = 2.478, c = 4.003 Å), and is 6.0 Å thick, with its lowest 50% of atoms held. It's a magnet in rev-vdW-DF2, with up to 1.7 μB on an atom, and the learned potentials that proposed its structures take no spin. In rev-vdW-DF2's tests of this slab with Cl, CO and an adatom, a finer k-mesh than the energies' moved an energy of adsorption by up to 0.02 eV (1.2%), a wider cell (where the site was the same) by 0.01 eV (0.7%), and more held layers by 0.02 eV (0.9%), where the percentages are of those energies' mean size. r²SCAN+rVV10 makes the clean slab a stronger magnet than rev-vdW-DF2 does (1.80 μB an atom against 1.67), and can stand apart on it: counted from CH₄ and H₂, it puts a C atom 0.67 eV higher, against at most 0.13 on the pure metals without spin.", "method": "Plane-wave PAW DFT in our DFT code. rev-vdW-DF2 made the structures and vibrations, from starts that learned potentials proposed, and r²SCAN+rVV10, optB88-vdW and RPBE are single points on those structures. optB88-vdW is close kin to rev-vdW-DF2, so their agreement shows little, and RPBE has no dispersion, so it binds large fragments too weakly. A star marks what is adsorbed. Each fragment is alone in its cell on a clean face, where a film that grows is crowded and rough. Energies are electronic, with no zero-point energy unless they say so. The slab is Co64, with its lowest 32 atoms held, in a cell of 0.85 nm² by 22.5 Å, with a dipole correction. Its k-mesh is 2×2 shifted for structures and 3×3 shifted for energies, which are extrapolated from a Gaussian smearing of 0.2 eV. Each energy had a search for lower electronic states. rev-vdW-DF2's also tested for a magnet, and the other methods have spin only where it found one. Wavenumbers are with the slab held still, so by the reduced mass the stretch of a bond to one of its atoms is too low, by up to about half where that atom is much the lighter. Reactants and products are each at their lowest found, and apart, from runs that aren't among those timed here. Atoms count as bonded within 1.22 times the sum of their covalent radii plus 0.1 Å, and hollows of different stacking aren't told apart.", "search": "The learned potential PET-MAD began 18 scans and 40 guesses with the bonds half made, and refined the lowest, which it also tried at 24 other places. Another learned potential climbed from 32 copies of the lowest tops. DFT tried 3 of the lowest paths, and a lower one may exist. Moves between sites and conformers are taken to be faster than the step. One calculator jumped between all these structures, which is the likely cause of any warning on its trajectory's energy.", "known_errors": ["Against 15 barriers of small molecules on Ru, Rh, Ir and NiAl, derived from measurements (three are those of functionals that match molecular beams, one of them RPBE), the mean absolute error was 0.41 eV (46% of the mean size) in rev-vdW-DF2, 0.50 (55%) in r²SCAN+rVV10, 0.35 (39%) in optB88-vdW and 0.16 (18%) in RPBE. On average rev-vdW-DF2 put the 7 from the gas 0.56 eV (77%) too low, the 5 splittings on the surface 0.29 eV (31%) too low and the 3 recombinations 0.28 eV (22%) too high. In rev-vdW-DF2, 29 differences between them of over 0.2 eV (0.87 on average) were 58% off, and 86% had the right sign. So rev-vdW-DF2 missed our pass mark (0.2 eV and 25%, with differences under 50% off and 85% right in sign). RPBE met it. Trends between faces are barely tested. No measured case had a halogen, a precursor or a large ligand, or was on Mo or a silicide.", "A random 162 steps were searched again on PET-MAD alone, about three times as hard and from another seed. In rev-vdW-DF2 its top was over 0.1 eV lower (about 14% of a typical barrier) in 24, and that much higher in 11. Only 10 of the lower ones were converged saddles that lead to the products, and those were at most 0.5 eV lower.", "As a test of the program alone, VASP made r²SCAN+rVV10 single points on the same structures for 1099 steps of smaller fragments without spin. Its barriers differed from our DFT code's by a mean 0.004 eV (0.6% of their mean size), and by at most 0.03."], "outcome": "The top is a saddle that was converged on DFT's forces, with a negative curvature along its mode. DFT relaxations from its two sides gave the structures before and after it. Those could stop at 0.05 eV/Å, so either may be a shelf and no true minimum.", "top_above_the_reactants_eV": {"rev-vdW-DF2": 0.11, "r²SCAN+rVV10": 0.25, "optB88-vdW": 0.13, "RPBE": 0.03, "range": "0.22 eV, 169% of their mean size (0.14 eV without RPBE)"}, "reaction_energy_eV": {"rev-vdW-DF2": -0.61, "r²SCAN+rVV10": -0.46, "optB88-vdW": -0.61, "RPBE": -0.69, "range": "0.23 eV, 39% of their mean size (0.15 eV without RPBE)", "signs": "agree"}, "rates": {"about": "By transition-state theory, at kT/h over the highest in free energy of the top and the two sides, with no tunnelling, diffusion or count of equivalent paths. Where two fragments meet, a constant is per site, and is to be multiplied by both coverages. The adsorbate's atoms vibrate harmonically on a rigid slab, with imaginary modes and those under 50 cm⁻¹ raised to that, which understates the entropy of what is loosely bound.", "°C": [200, 300, 400], "forward": {"rev-vdW-DF2_zero_point_change_to_the_top_eV": -0.13, "rev-vdW-DF2_prefactor_over_the_top_at_300_°C_per_s": "3.4e+13", "log10_rate_constant_per_s": {"rev-vdW-DF2": [13.0, 13.1, 13.1], "r²SCAN+rVV10": [12.1, 12.4, 12.7], "optB88-vdW": [13.0, 13.1, 13.1], "RPBE": [13.0, 13.1, 13.1], "range": [0.9, 0.7, 0.4], "range_without_RPBE": [0.9, 0.7, 0.4]}}, "backward": {"rev-vdW-DF2_zero_point_change_to_the_top_eV": -0.01, "rev-vdW-DF2_prefactor_over_the_top_at_300_°C_per_s": "7.5e+12", "log10_rate_constant_per_s": {"rev-vdW-DF2": [4.7, 6.0, 7.0], "r²SCAN+rVV10": [5.3, 6.7, 7.6], "optB88-vdW": [4.6, 6.0, 7.0], "RPBE": [3.7, 5.3, 6.3], "range": [1.6, 1.4, 1.3], "range_without_RPBE": [0.7, 0.7, 0.6]}}}, "in_rev-vdW-DF2": {"apart": {"CHNH2*": "C to 3 Co; N to 1 Co", "CNH2*": "C to 3 Co", "H*": "H to 3 Co"}, "along_the_path": {"before": {"eV_against_the_top_on_the_structures_mesh": -0.06, "parting_C1–H2_Å": 1.2, "bonded": "C to 3 Co; H to 1 Co"}, "top": {"eV_against_the_top_on_the_structures_mesh": 0.0, "parting_C1–H2_Å": 1.43, "bonded": "C to 3 Co; H to 1 Co"}, "after": {"eV_against_the_top_on_the_structures_mesh": -0.75, "parting_C1–H2_Å": 2.82, "bonded": "C to 3 Co; H to 3 Co"}}, "at_the_top": {"bonds_to_the_slab_Å": {"C1–Co(s)": [1.85, 1.91, 2.03], "H2–Co(s)": [1.53]}, "own_bonds_Å": {"C1–N3": 1.36, "N3–H4": 1.02, "N3–H5": 1.02}, "bader_charge_e": -0.29, "bader_charges_e": {"C1": 0.05, "H2": -0.05, "N3": -1.1, "H4": 0.41, "H5": 0.4}, "work_function_eV": {"clean": 5.21, "with_it": 4.19}, "d_band_centre_of_the_bonded_atoms_when_clean_eV": -1.39, "moment_of_the_cell_μB": {"clean": 106.89, "with_it": 104.9}, "largest_move_of_a_slab_atom_Å": 0.08, "wavenumbers_cm-1": "532i 107 176 208 313 332 398 489 600 1099 1275 1564 1934 3404 3531", "structure_Å": "C1 0.00 0.00 1.33; H2 1.17 -0.78 1.59; N3 -0.24 0.36 2.62; H4 -1.12 0.82 2.84; H5 0.50 0.41 3.31; Co(s) -1.31 -0.60 0.06; Co(s) 1.22 -0.60 0.07; Co(s) -0.05 1.57 0.04"}}, "doubts": ["Some of these results are doubtful; see the notes after them."], "notes_on_the_results": {"doubts": ["The top had the program's warning on its electronic state: unconfirmed state."]}, "run_times": ["a search for a fragment's poses with the learned potential PET-MAD (69 atoms): 129 s on 16 vCPUs (Intel Xeon).", "a search for a step's saddles with the learned potential PET-MAD (69 atoms): 851 s on 16 vCPUs (Intel Xeon).", "rev-vdW-DF2 search for a saddle and its ends in our DFT code, with the learned potential PET-MAD choosing the steps, 2 runs (69 atoms): 575 to 1,192 s each on 16 vCPUs (AMD EPYC, Intel Xeon).", "rev-vdW-DF2 relaxation of a slab in our DFT code (64 atoms): 82 s on 16 vCPUs (Intel Xeon).", "rev-vdW-DF2 single point on a slab in our DFT code, with a search for lower electronic states, 3 runs (64 to 69 atoms): 138 to 294 s each on 16 vCPUs (AMD EPYC, Intel Xeon).", "r²SCAN+rVV10 single point on a slab in our DFT code, with a search for lower electronic states, 2 runs (64 to 69 atoms): 241 to 452 s each on 16 vCPUs (AMD EPYC).", "optB88-vdW single point on a slab in our DFT code, with a search for lower electronic states, 2 runs (64 to 69 atoms): 144 to 277 s each on 16 vCPUs (AMD EPYC, Intel Xeon).", "RPBE single point on a slab in our DFT code, with a search for lower electronic states, 2 runs (64 to 69 atoms): 124 to 387 s each on 16 vCPUs (AMD EPYC, Intel Xeon).", "searches for saddles and their ends with a learned potential, and not DFT (69 atoms): 15 s on one shared H100.", "rev-vdW-DF2 force constants of an adsorbate by finite differences in our DFT code (69 atoms): 549 s on 16 vCPUs (AMD EPYC)."]}